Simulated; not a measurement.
{"formula": "LiYPdGe", "space_group": "F-43m", "property": "spin–orbit splittings at the band edges", "method": {"name": "r²SCAN with spin–orbit coupling", "program": "dft", "known_error": "In our tests on 11 semiconductors with no atom heavier than tellurium, r²SCAN's split-off energies were typically 5% under the measured ones (in Carrier and Wei, arXiv:cond-mat/0403409), while its gaps are usually too narrow, and its spin splittings have had only one test against measurement (Sakano et al., arXiv:1205.3005)."}, "notes": ["The bands, and so the gap, were made self-consistent with spin–orbit coupling, with no atom moved.", "Coordinates of k are in the reciprocal axes of the conventional cell.", "The remaining notes are on the crystal's structure and ground state.", "In an intermetallic compound, boride, carbide or silicide of a transition metal, the gap in r²SCAN can be too wide as well as too narrow."], "structure": {"cell": {"a": 6.496}, "sites": [["Li", "4a", 0, 0, 0], ["Y", "4c", 0.25, 0.25, 0.25], ["Pd", "4b", 0.5, 0.5, 0.5], ["Ge", "4d", 0.75, 0.75, 0.75]], "relaxed_in": "r²SCAN", "starting_structure": "a calculated one from the Open Quantum Materials Database"}, "values": {"r²SCAN_gap_without_the_coupling_eV": 0.52, "r²SCAN_gap_with_the_coupling_eV": 0.52, "valence_top_at": "near k = (0.21, 0.21, 0)", "conduction_bottom_at": "near k = (0.42, 0, 0)", "valence_spin_splitting_meV": 15, "conduction_spin_splitting_meV": 0}, "ground_state": {"method": "r²SCAN", "program": "dft", "energy_above_hull_meV_per_atom": 55, "magnetic_order": "none"}, "notes_on_the_results": {"notes": ["Without the coupling, neither edge is a threefold level that lies clear of the other bands, so no split-off energy is given.", "Spins at the valence edge: the band's two branches lie 15 meV apart. The edge is a valley away from the k-points at which time reversal makes them meet, so it has no linear coefficient.", "Spins at the conduction edge: the band's two branches lie within 1 meV of each other. The edge is a valley away from the k-points at which time reversal makes them meet, so it has no linear coefficient. Of such points the band comes nearest to the edge at X, 110 meV higher, near which its branches part by 2αk, with α of 0.06 eV Å across [1 0 0] and next to nothing along it."]}, "run_times": {"this_property": ["r²SCAN+SOC single point with band energies (4 atoms, 6×6×6 k-mesh, with a search for the band edges over many further k-points): 12 s on 4 vCPUs (Intel Xeon)."]}}